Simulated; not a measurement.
{"formula": "Ti5Fe7", "space_group": "P-3m1", "property": "electric field gradients and quadrupole couplings", "method": {"name": "r²SCAN", "program": "dft", "known_error": "In our tests on 74 crystals, none a known magnet or with a U, 83 quadrupole couplings lay typically 10% from the measured ones, but small ones can be far off, and in four salts with nearly degenerate d orbitals Fe's Mössbauer splittings were mostly 1.6 to 3 times too large."}, "notes": ["The gradients are for atoms at rest. Vzz is the tensor's principal value of largest size. A coupling is the size of eQVzz/h, for the isotope's tabulated quadrupole moment Q (Stone, IAEA, INDC(NDS)-0833, 2021). A site's number counts its element's sites in the structure's order.", "The gradients are those of the magnetic state, whose order, uneven filling of the orbitals or slight distortion can give a site a gradient or an asymmetry that the structure's symmetry forbids. Where it makes a site's atoms differ, the largest is given. An NQR line leaves out the hyperfine field of that order, which would split it.", "The remaining notes are on the crystal's structure and ground state.", "r²SCAN puts the magnetic metals Cr, Fe and Co too low in energy beside many of their compounds, so one that has been made can seem unstable, most of all where that element is among its competing phases.", "r²SCAN can give a metal moments that are too large, or that the real one lacks, and can choose the wrong order."], "caution": "Some of these results are doubtful; see the notes after them.", "structure": {"cell": {"a": 4.878, "c": 7.942}, "sites": [["Ti", "1a", 0, 0, 0], ["Ti", "2d", "1/3", "2/3", 0.0668], ["Ti", "2d", "1/3", "2/3", 0.4405], ["Fe", "1b", 0, 0, 0.5], ["Fe", "6i", 0.1705, 0.8295, 0.7453]], "relaxed_in": "r²SCAN", "starting_structure": "a guess, made by putting other elements into another crystal's structure, and relaxing or resizing it with learned potentials"}, "values": {"sites": {"Ti1": {"Vzz_1e21_V_per_m2": -4.41, "asymmetry": 0.0, "Vzz_axis": "along c", "isotope": "49Ti", "quadrupole_coupling_size_MHz": 26.4, "highest_NQR_line_MHz": 5.65}, "Ti2": {"Vzz_1e21_V_per_m2": 0.09, "asymmetry": 0.0, "Vzz_axis": "along c (towards a neighbouring Ti)", "isotope": "49Ti", "quadrupole_coupling_size_MHz": 0.555, "highest_NQR_line_MHz": 0.119}, "Ti3": {"Vzz_1e21_V_per_m2": 0.06, "asymmetry": 0.0, "Vzz_axis": "along c (towards a neighbouring Ti)", "isotope": "49Ti", "quadrupole_coupling_size_MHz": 0.377, "highest_NQR_line_MHz": 0.081}, "Fe1": {"Vzz_1e21_V_per_m2": -6.85, "asymmetry": 0.0}, "Fe2": {"Vzz_1e21_V_per_m2": -5.25, "asymmetry": 0.05}}}, "ground_state": {"method": "r²SCAN", "program": "dft", "energy_above_hull_meV_per_atom": 55, "magnetic_order": "ferrimagnetic"}, "notes_on_the_results": {"notes": ["At Fe1 and Fe2, a coarser mesh of k-points may change the gradient by up to a quarter, or by 0.04 × 10²¹ V/m² where it is small."]}, "run_times": {"this_property": ["r²SCAN single point with electric field gradients, 2 runs (12 atoms, spin-polarised): 35 s (700 k-points) and 84 s (1,352 k-points) on 16 vCPUs (Intel Xeon)."]}}